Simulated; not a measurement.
{"formula": "Sc2Co3Pt", "space_group": "P6_3/mmc", "property": "relaxed structure and formation energy", "method": {"name": "r²SCAN", "program": "dft", "known_error": "On magnetic metals in our tests, it missed measured formation enthalpies by 0.08 eV per atom and volumes by 2% on average. Its competing phases and elements may have used any of our builds. Put on one zero, their energies agreed within 0.13 meV per atom in nine of ten, but about one magnetic run in fifty ended in another state."}, "notes": ["A learned potential took the relaxation's first steps, and DFT finished it. No distortion of lower symmetry was looked for, except any that an order of spins or orbitals brings, so the crystal may be unstable against one.", "The values with spin–orbit coupling rest on a further run, with no atom moved and the spins started along c. All the others leave it out.", "The hull is built from a list of measured and predicted phases of these elements, in the same method. Most of those were relaxed by a learned potential and then loosely by DFT, which in a few left the potential's cell as it was.", "In our tests the cohesive energies of 22 transition metals missed by 0.4 eV per atom on average, and a compound carries its elements' errors in proportion.", "The states at the Fermi level are averaged over about 0.1 eV.", "The formation energy is relative to hcp Sc (ferromagnetic in r²SCAN, unlike the real metal; the moments lower that metal by about 40 meV per Sc atom), ferromagnetic fcc Co (lower in r²SCAN than its usual form) and fcc Pt.", "Our list of phases has no other structure of this formula, so none was compared.", "r²SCAN puts the magnetic metals Cr, Fe and Co too low in energy beside many of their compounds, so one that has been made can seem unstable, most of all where that element is among its competing phases. In our tests, the formation energies of CoSb, Co₂P, Zr₂Co, HfCo₂, FeGe, FeSi and Cr₃Si lay about 0.1 to 0.2 eV per atom above measured ones, but those of Pt's alloys with Cr or Fe (CrPt₃, FePt, FePt₃ and Fe₃Pt) lay about as far below.", "r²SCAN can give a metal moments that are too large, or that the real one lacks, and can choose the wrong order."], "values": {"formation_energy_eV_per_atom": -0.559, "energy_above_hull_meV_per_atom": 18, "cohesive_energy_eV_per_atom": 5.21, "band_gap_eV": 0.0, "states_at_fermi_level_per_eV_per_atom": 0.49, "unenhanced_sommerfeld_coefficient_mJ_per_K2_per_mol_of_atoms": 1.16, "density_g_per_cm3": 8.71, "volume_Å3_per_atom": 14.68, "magnetic_order": "ferromagnetic", "kind_of_order_is_decided_in_this_method": true, "net_moment_μB_per_formula_unit": 3.45, "formation_energy_with_spin_orbit_eV_per_atom": -0.558, "band_gap_with_spin_orbit_eV": 0.0, "states_at_fermi_level_with_spin_orbit_per_eV_per_atom": 0.5, "dimensions_of_bonding": 3, "is_polar": false, "nearest_neighbours_Å": {"Co–Co": 2.36, "Co–Pt": 2.61, "Sc–Co": 2.85}, "neighbours": {"Sc": "9 Co (6 at 2.85 and 3 at 3.17 Å), 3 Pt at 2.86 Å and 4 Sc (1 at 3.04 and 3 at 3.09 Å)", "Co": "4 Co (2 at 2.36 and 2 at 2.46 Å), 2 Pt at 2.61 Å and 6 Sc (4 at 2.85 and 2 at 3.17 Å) [icosahedron]", "Pt": "6 Co at 2.61 Å and 6 Sc at 2.86 Å [icosahedron]"}, "lowest_mixture_of_other_formulas": [{"formula": "ScCo2", "space_group": "Fd-3m", "share_of_atoms": 0.5, "formation_energy_eV_per_atom": -0.275, "structure_is_from": "the Materials Project"}, {"formula": "ScPt", "space_group": "Cmcm", "share_of_atoms": 0.333, "formation_energy_eV_per_atom": -1.32, "structure_is_from": "OQMD"}, {"formula": "Co", "share_of_atoms": 0.167}], "energy_above_that_mixture_meV_per_atom": 18}, "structure": {"cell": {"a": 4.816, "c": 8.771}, "sites": [["Sc", "4f", "1/3", "2/3", 0.0767], ["Co", "6h", 0.8299, 0.6598, 0.25], ["Pt", "2a", 0, 0, 0]], "relaxed_in": "r²SCAN", "before_relaxation": {"source": "a calculated one from the Alexandria database", "space_group": "P6_3/mmc", "cell": {"a": 4.879, "c": 8.533}, "sites": [["Sc", "4f", "1/3", "2/3", 0.0723], ["Co", "6h", 0.8275, 0.655, 0.25], ["Pt", "2a", 0, 0, 0]]}}, "notes_on_the_results": {"notes": ["The ScPt in the mixture lies 15 meV per atom below a measured form, which is in space group Pm-3m (COD 1523662)."]}, "run_times": {"relaxation_and_ground_state": ["The learned potential PET-OMat, first guess at the structure, which DFT may not use (12 atoms): 12 s on 4 vCPUs (AMD EPYC).", "r²SCAN single point, 2 runs (12 atoms, spin-polarised): 37 s (75 k-points) and 49 s (320 k-points, light settings) on 4 vCPUs (Intel Xeon).", "r²SCAN relaxation, 3 runs (spin-polarised): from 32 s (12 atoms, 320 k-points, 5 steps) to 2.4 min (24 atoms, 108 k-points, 6 steps) on 16 vCPUs, summing to 3.8 min.", "r²SCAN single point, 4 runs (12 atoms, light settings): from 21 s (320 k-points) to 41 s (320 k-points, spin-polarised) on 4 vCPUs (Intel Xeon), summing to 2.1 min.", "r²SCAN single point, 10 runs (spin-polarised): from 15 s (12 atoms, 320 k-points, light settings) to 41 s (24 atoms, 160 k-points, light settings) on 16 vCPUs, summing to 4.2 min.", "r²SCAN single point with band energies (12 atoms, 600 k-points, bands at 128 k-points, spin-polarised): 15 s on 16 vCPUs (AMD EPYC).", "r²SCAN single point with density of states (12 atoms, 144 k-points, 1,152-point k-mesh for the density of states, spin-polarised): 12 s on 16 vCPUs (AMD EPYC).", "r²SCAN+SOC single point with density of states (12 atoms, 144 k-points, 1,152-point k-mesh for the density of states): 24 s on 16 vCPUs (AMD EPYC).", "Together these used 2.6 vCPU-hours."]}}